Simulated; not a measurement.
{"formula": "HgCdSeS", "space_group": "R3m", "property": "effective masses", "method": {"name": "r²SCAN+rVV10 without spin–orbit coupling or phonons, as the bare bands' conductivity masses, averaged over each edge's carriers at 300 K", "program": "The DFT code and BoltzTraP2 26.3.1"}, "notes": ["A carrier's mass is the harmonic mean over directions.", "The distance to the next band is the least at one k-point, among the states within 0.1 eV of the edge.", "A density-of-states mass gives the effective density of states at 300 K, and can lie under the conductivity mass where a band isn't parabolic.", "Spin–orbit coupling on its heavy atoms can change the masses markedly.", "Spin–orbit coupling splits a degenerate valence top, and can make the holes' density-of-states mass lighter.", "The remaining notes are on the crystal's structure and ground state.", "The ground state's two gaps alone don't show whether spin–orbit coupling has inverted the bands."], "caution": "Some of these results are doubtful; see the notes after them.", "values": {"electron_mass_mₑ": 0.042, "electron_masses_by_direction_mₑ": {"in the ab plane": 0.035, "along c": 0.067}, "electron_density_of_states_mass_mₑ": 0.036, "effective_density_of_conduction_states_at_300_K_per_cm3": 1.7e+17, "conduction_bottom_at": "Γ", "distance_to_the_next_conduction_band_eV": 1.98, "hole_mass_mₑ": 0.61, "hole_masses_by_direction_mₑ": {"in the ab plane": 0.45, "along c": 2.2}, "hole_density_of_states_mass_mₑ": 1.4, "effective_density_of_valence_states_at_300_K_per_cm3": 4e+19, "valence_top_at": "Γ", "distance_to_the_next_valence_band_eV": 0.0}, "structure": {"cell": {"a": 4.24, "c": 20.781}, "sites": [["Hg", "3a", 0, 0, 0], ["Cd", "3a", 0, 0, 0.4918], ["Se", "3a", 0, 0, 0.6193], ["S", "3a", 0, 0, 0.1228]], "relaxed_in": "r²SCAN+rVV10", "starting_structure": "a calculated one from the Alexandria database"}, "ground_state": {"method": "r²SCAN+rVV10", "program": "dft", "energy_above_hull_meV_per_atom": 36, "magnetic_order": "none"}, "notes_on_the_results": {"notes": ["Two bands meet at the valence top.", "The gap of these bands, 0.17 eV, is well under HSE06's with spin–orbit coupling, 0.58, so a light band's mass is probably too light.", "The remaining notes are on the crystal's structure and ground state.", "In r²SCAN+rVV10, a gap as narrow as this crystal's is often half the real one, or less."], "on_the_method": {"known_error": "These bands' gap is far from HSE06's, which our tests don't cover, and a light band's mass can then be off by a factor of two or more."}}, "run_times": {"this_property": ["r²SCAN+rVV10 single point with band energies, 6 runs (4 atoms, 242 k-points): from 13 s (bands at 221 k-points) to 37 s (bands at 320 k-points) on 4 vCPUs, summing to 2.7 min.", "BoltzTraP2, band interpolation and Boltzmann transport (4 atoms, 4 bands, 583 irreducible k-points): 31 s on 4 vCPUs (AMD EPYC).", "Together these used 13 vCPU-minutes."]}}